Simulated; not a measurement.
{"formula": "In2P2O7", "space_group": "P2_1/c", "property": "effective masses", "method": {"name": "r²SCAN without spin–orbit coupling or phonons, as the bare bands' conductivity masses, averaged over each edge's carriers at 300 K", "program": "The DFT code and BoltzTraP2 26.3.1", "known_error": "We have no test on bands as narrow as its holes', whose masses depend strongly on the functional, and whose real carriers often hop as small polarons, while in our tests the electrons' masses of 12 semiconductors were 8% off HSE06's."}, "notes": ["A carrier's mass is the harmonic mean over directions.", "The distance to the next band is the least at one k-point, among the states within 0.1 eV of the edge.", "Coordinates of k are in the reciprocal axes of the conventional cell.", "The remaining notes are on the crystal's structure and ground state.", "The gap in r²SCAN is typically 20 to 30% too narrow, by our tests."], "values": {"electron_mass_mₑ": 1.2, "electron_masses_by_direction_mₑ": {"along [101]": 1.1, "at 9° from [10−1]": 1.1, "along b": 1.6}, "electron_density_of_states_mass_mₑ": 1.7, "effective_density_of_conduction_states_at_300_K_per_cm3": 5.7e+19, "conduction_bottom_at": "near k = (0.5, 0.29, 0)", "distance_to_the_next_conduction_band_eV": 0.0, "hole_mass_mₑ": 5.7, "hole_masses_by_direction_mₑ": {"along b": 4.3, "at 3° from [10−1]": 5.4, "at 4° from [101]": 8.9}, "hole_density_of_states_mass_mₑ": 7.0, "effective_density_of_valence_states_at_300_K_per_cm3": 4.6e+20, "valence_top_at": "zone-boundary point k = (0.5, 0, 0)", "distance_to_the_next_valence_band_eV": 0.0}, "structure": {"cell": {"a": 7.539, "b": 10.484, "c": 8.503, "beta": 106.08}, "sites": [["In", "4e", 0.1678, 0.1802, 0.0634], ["In", "4e", 0.2385, 0.5996, 0.2594], ["P", "4e", 0.1324, 0.5973, 0.8265], ["P", "4e", 0.4378, 0.6372, 0.6902], ["O", "4e", 0.0113, 0.0055, 0.221], ["O", "4e", 0.0743, 0.729, 0.7517], ["O", "4e", 0.1357, 0.5911, 0.0028], ["O", "4e", 0.3144, 0.6069, 0.5213], ["O", "4e", 0.3387, 0.5704, 0.8158], ["O", "4e", 0.3711, 0.0788, 0.77], ["O", "4e", 0.4553, 0.7211, 0.2322]], "relaxed_in": "r²SCAN", "starting_structure": "a measured one from the Crystallography Open Database"}, "ground_state": {"method": "r²SCAN", "program": "dft", "energy_above_hull_meV_per_atom": 40, "magnetic_order": "none"}, "run_times": {"this_property": ["r²SCAN single point with band energies, 7 runs (44 atoms, 20 k-points): from 11 s (bands at 2 k-points) to 1.7 min (bands at 320 k-points) on 16 vCPUs (AMD EPYC), summing to 6.6 min.", "BoltzTraP2, band interpolation and Boltzmann transport (44 atoms, 7 bands, 574 irreducible k-points): 16 s on 4 vCPUs (AMD EPYC).", "Together these used 1.8 vCPU-hours."]}}